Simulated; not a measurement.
{"formula": "C14H20CuN4O12Zn", "space_group": "P-1", "property": "surface energy and band edges", "of": {"face": "(1 0 -2)", "termination": "half a plane of H4O2, with HO at 0.36 Å beneath it as cut"}, "method": {"name": "r²SCAN+rVV10 on a slab, with HSE06 for the band edges that are marked so", "program": "dft", "known_error": "Magnets with a gap are untested, and on ten faces of other crystals ionisation energies were on average 0.8 eV too low in r²SCAN and 0.4 eV off in HSE06, and up to 1.7 and 1.1 too low."}, "notes": ["The slab was started in the crystal's magnetic order, and no other was tried at the face.", "Layers, chains or molecules can stay where the learned potential left them, with forces under the limit, so the outer atoms' moves are unsure.", "The moments are sizes, for each element's outermost atoms, however deep those lie. Each is within a sphere whose radius is about 0.4 of its atom's shortest bond, so a change in that bond at the face changes the value by that alone.", "The cut leaves half of one plane on each side, and a face that ends in a whole plane can have very different values.", "The cut breaks 1.8 Cu–O (2.46 Å) bonds per nm², besides 5.5 H···O (1.68 to 2.27 Å) hydrogen bonds, for the two new faces together.", "The slab's atoms weren't shaken in DFT, so any distortion that orders the orbitals at the face may have been missed. In our tests with a U on six faces whose ions have a choice of orbitals, shaking lowered two surface energies, by 12 and 23%.", "The slab is bare and stoichiometric. A learned potential (PET-OMat) chose its cut and starting positions, from which r²SCAN+rVV10 relaxed it, with its middle held. A reconstruction may have been missed.", "The remaining notes are on the crystal's structure and ground state.", "r²SCAN binds monovalent Cu in oxides too weakly against divalent Cu and the metal, by about 0.1 eV for each Cu atom in our test against measurement. So it makes Cu₂O unstable against CuO and Cu, though the real one is stable.", "Without a U, the gap in r²SCAN+rVV10 of a compound with moments on an open d shell can be several times too narrow.", "r²SCAN+rVV10 can choose the wrong magnetic order, or give one to a crystal that really has none."], "caution": "Some of these results are doubtful; see the notes after them.", "values": {"surface_energy_J_per_m2": 0.22, "ionisation_energy_eV": 5.06, "electron_affinity_eV": 3.77, "ionisation_energy_hse06_eV": 6.06, "electron_affinity_hse06_eV": 3.44, "gap_at_face_eV": 1.29, "tensile_surface_stress_averaged_over_directions_N_per_m": 0.2, "outer_atoms_move_out_from_slab_middle_A": {"H": -0.08, "O": -0.06}, "moment_within_spheres_of_topmost_atoms_μB": {"Cu": 0.62}, "their_moment_within_spheres_in_the_crystal_μB": {"Cu": 0.64}}, "structure": {"cell": {"a": 7.045, "b": 8.315, "c": 9.229, "alpha": 102.93, "beta": 105.85, "gamma": 108.4}, "sites": [["N", "2i", -0.005, 0.7505, 0.9555], ["N", "2i", 0.3148, 0.1204, 0.0401], ["H", "2i", -0.0056, 0.7068, 0.8427], ["H", "2i", 0.1284, 0.7522, 0.0353], ["H", "2i", 0.179, 0.3493, 0.9107], ["H", "2i", 0.2464, 0.5116, 0.099], ["H", "2i", 0.2698, 0.3685, 0.4343], ["H", "2i", 0.3233, 0.5516, 0.4033], ["H", "2i", 0.3333, 0.0908, 0.933], ["H", "2i", 0.4067, 0.0742, 0.1118], ["H", "2i", 0.4235, 0.3481, 0.2401], ["H", "2i", 0.5342, 0.3913, 0.0966], ["Cu", "1a", 0, 0, 0], ["Zn", "1g", 0, 0.5, 0.5], ["C", "2i", 0.1054, 0.8215, 0.4388], ["C", "2i", 0.1515, 0.986, 0.3973], ["C", "2i", 0.2054, 0.3695, 0.0368], ["C", "2i", 0.2575, 0.8635, 0.5987], ["C", "2i", 0.3434, 0.1263, 0.5329], ["C", "2i", 0.3866, 0.3172, 0.112], ["C", "2i", 0.4074, 0.0522, 0.6596], ["O", "2i", 0.0403, 0.3326, 0.6401], ["O", "2i", 0.0504, 0.0098, 0.2772], ["O", "2i", 0.2018, 0.4443, 0.392], ["O", "2i", 0.2505, 0.7497, 0.6682], ["O", "2i", 0.43, 0.2842, 0.5379], ["O", "2i", 0.4454, 0.8664, 0.2065]], "relaxed_in": "r²SCAN+rVV10", "starting_structure": "a measured one from the Crystallography Open Database", "slab": {"atoms": 260, "thickness_A": 21.4, "surface_cell": {"a": 8.31, "b": 13.17, "gamma": 82.1}}}, "ground_state": {"method": "r²SCAN+rVV10", "program": "dft", "energy_above_hull_meV_per_atom": 200, "magnetic_order": "ferromagnetic", "kind_of_order_is_decided_in_this_method": false}, "notes_on_the_results": {"notes": ["Relaxing moves H atoms by up to 2.0 Å, so the values are of a face that has rearranged, and may no longer end as it was cut.", "The remaining notes are on the crystal's structure and ground state.", "The magnetic order is undecided, since the lowest states are too close to rank with confidence. The spins lie 7.0 Å or more apart and hardly couple, so they would be paramagnetic at all but the lowest temperatures."]}, "run_times": {"this_property": ["The learned potential PET-OMat, first guess at the structure, which DFT may not use (52 atoms): 38 s on 4 vCPUs (AMD EPYC).", "The learned potential PET-OMat, screening and relaxations of candidate slabs, 6 runs: from 7 s (at most 96 atoms) to 26 min (at most 200 atoms, 13 faces) on 16 vCPUs (AMD EPYC), summing to 43 min.", "r²SCAN+rVV10 relaxation in a fixed cell, 6 runs (4 k-points, spin-polarised, cell with vacuum): from 98 s (104 atoms, 10 steps) to 5.5 min (156 atoms, 10 steps) on 16 vCPUs (Intel Xeon), summing to 21 min.", "r²SCAN+rVV10 single point, 12 runs (spin-polarised): from 26 s (52 atoms, 36 k-points) to 5.2 min (260 atoms, 6 k-points, cell with vacuum) on 16 vCPUs, summing to 18 min.", "r²SCAN+rVV10 single point with band energies, 4 runs (spin-polarised): from 17 s (52 atoms, 18 k-points, bands at 1 k-point) to 10 min (260 atoms, 6 k-points, bands at 17 k-points, cell with vacuum) on 16 vCPUs (Intel Xeon), summing to 20 min.", "HSE06 single point with band energies (52 atoms, 18 k-points, bands at 2 k-points, spin-polarised): 1.7 min on 16 vCPUs (Intel Xeon).", "HSE06 single point, 3 runs (spin-polarised, cell with vacuum): from 3.7 min (104 atoms, 4 k-points) to 6.2 min (156 atoms, 2 k-points) on 16 vCPUs (Intel Xeon), summing to 15 min.", "Together these used 32 vCPU-hours.", "These runs were for 3 cuts of its faces together."]}}